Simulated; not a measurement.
{"formula": "Ca4TeSe3", "space_group": "P2/c", "property": "dielectric response", "method": {"name": "r²SCAN perturbation theory for the field, and r²SCAN+rVV10 finite displacements for the vibrations, at 0 K", "program": "dft", "known_error": "In our tests against measurements, in r²SCAN, electronic permittivities of main-group and closed-shell compounds were typically 4% too high (65 crystals), and static ones under 20 were 4% off (85, mostly measured at room temperature)."}, "notes": ["The indices and the reflectance, at normal incidence, hold well below the gap and above the vibrations, and the polarisability is by Clausius and Mossotti's relation. A single permittivity is a mean over directions, and the single index and the reflectance follow from the mean electronic permittivity. The principal indices are listed lowest first, and the birefringence is their spread.", "Tensors have x along a and y in the plane of a and b, and a Born tensor is that of the atom at its site's listed position, with a row for each direction of the field. An element's sites are numbered in the structure's order.", "The listed frequencies are harmonic, at Γ and transverse, with each degenerate set given once. Stability away from Γ wasn't calculated.", "The values leave out spin–orbit coupling.", "The remaining notes are on the crystal's structure and ground state.", "The gap in r²SCAN+rVV10 is typically 20 to 30% too narrow, by our tests.", "With spin–orbit coupling a gap in r²SCAN+rVV10 is usually too narrow, so it needn't be nearer the real one than the gap without."], "structure": {"cell": {"a": 7.377, "b": 8.523, "c": 7.371, "beta": 109.51}, "sites": [["Ca", "4g", 0.2521, 0.1178, 0.0077], ["Ca", "4g", 0.2634, 0.3673, 0.4978], ["Te", "2e", 0, 0.6257, 0.25], ["Se", "2e", 0, 0.1231, 0.25], ["Se", "2f", 0.5, 0.3728, 0.25], ["Se", "2f", 0.5, 0.8769, 0.25]], "relaxed_in": "r²SCAN+rVV10", "starting_structure": "a calculated one from the Alexandria database"}, "values": {"static_permittivity": 11.3, "electronic_permittivity": 5.35, "ionic_permittivity": 5.94, "refractive_index": 2.31, "principal_refractive_indices": [2.311, 2.312, 2.314], "birefringence": 0.003, "reflectance_below_the_gap": 0.157, "electronic_polarisability_Å3_per_formula_unit": 30.9, "static_permittivity_tensor": [[11.3, 0, 0], [0, 11.3, 0], [0, 0, 11.3]], "electronic_permittivity_tensor": [[5.34, 0, 0], [0, 5.35, 0], [0, 0, 5.35]], "born_charges_e": [{"site": "Ca1", "mean": 2.35, "tensor": [[2.32, -0.02, 0.03], [-0.02, 2.38, -0.04], [0.03, -0.04, 2.34]]}, {"site": "Ca2", "mean": 2.33, "tensor": [[2.36, -0.03, -0.03], [-0.03, 2.3, -0.03], [-0.03, -0.03, 2.33]]}, {"site": "Te", "mean": -2.16, "tensor": [[-2.17, 0, 0], [0, -2.16, 0], [0, 0, -2.16]]}, {"site": "Se1", "mean": -2.41, "tensor": [[-2.39, 0, 0.01], [0, -2.42, 0], [0.01, 0, -2.41]]}, {"site": "Se2", "mean": -2.4, "tensor": [[-2.44, 0, 0.04], [0, -2.36, 0], [0.04, 0, -2.4]]}, {"site": "Se3", "mean": -2.38, "tensor": [[-2.36, 0, -0.04], [0, -2.42, 0], [-0.04, 0, -2.37]]}], "infrared_active_frequencies_cm-1": [85, 98, 98, 112, 116, 117, 127, 133, 140, 147, 151, 162, 164, 166, 171, 184, 202, 203, 205, 223, 253], "permittivity_that_each_adds": [0.0, 0.02, 0.01, 0.02, 0.01, 0.02, 0.12, 0.12, 0.02, 0.04, 0.02, 1.37, 1.27, 1.12, 0.12, 0.01, 0.59, 0.49, 0.52, 0.04, 0.0], "other_optical_frequencies_cm-1": [74, 75, 82, 102, 102, 111, 114, 116, 118, 134, 135, 140, 148, 151, 168, 169, 170, 176, 184, 204, 205, 207, 222, 253], "highest_polar_longitudinal_frequency_cm-1": 261}, "ground_state": {"method": "r²SCAN+rVV10", "program": "dft", "energy_above_hull_meV_per_atom": 20, "magnetic_order": "none"}, "notes_on_the_results": {"notes": ["Of the 5.94 that the ions add to the mean permittivity, 1.37 comes from the vibration at 162 cm⁻¹ (kinetic energy 66% Ca and 34% Se), 1.27 from that at 164 cm⁻¹ (70% Ca and 30% Se) and 1.12 from that at 166 cm⁻¹ (63% Ca and 36% Se). The lowest vibration that adds 0.1 or more is at 127 cm⁻¹ (69% Se and 25% Te), and adds 0.12. The polar vibrations' mean frequency, weighted by what each adds and taken over inverse squares, is 170 cm⁻¹.", "The lowest optical vibration's kinetic energy is 49% Te, 27% Se and 24% Ca, and the highest one's 100% Ca.", "The structure's symmetry forbids piezoelectricity."]}, "run_times": {"this_property": ["r²SCAN+rVV10 finite-difference Γ-point phonons with their ground state (16 atoms, 40 k-points): 3.0 min on 16 vCPUs (AMD EPYC).", "r²SCAN DFPT permittivity and Born charges with their ground state (16 atoms, 40 k-points, further k-points of its own for the field's response): 54 s on 16 vCPUs (AMD EPYC).", "Together these used 62 vCPU-minutes."]}}